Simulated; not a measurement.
{"formula": "CsRbAuSb", "space_group": "P2_1/m", "property": "band gap", "method": {"name": "HSE06, without phonons or spin–orbit coupling, but for the values that name the coupling", "program": "dft", "known_error": "In our tests on 150 semiconductors to which it gave 1 to 4 eV, HSE06 missed the measured gap by 0.3 eV on average, and was up to about 1 eV too narrow in ionic ones."}, "notes": ["The change that spin–orbit coupling makes to the gap is from HSE06 made self-consistent with it.", "In our tests on 16 gaps under 4 eV, HSE06 with the coupling was 0.2 eV narrower than measured on average, and it can be 1 eV narrower in an ionic crystal.", "Coordinates of k are in the reciprocal axes of the conventional cell."], "values": {"band_gap_eV": 1.5, "gap_type": "direct", "valence_top_at": "Γ", "conduction_bottom_at": "Γ", "least_direct_gap_eV": 1.5, "band_gap_with_spin_orbit_eV": 1.44, "gap_type_with_spin_orbit": "indirect, but nearly direct", "least_direct_gap_with_spin_orbit_eV": 1.45}, "structure": {"cell": {"a": 6.425, "b": 6.957, "c": 7.38, "beta": 110.24}, "sites": [["Cs", "2e", 0.4629, 0.25, 0.8553], ["Rb", "2e", 0.8152, 0.25, 0.5404], ["Au", "2a", 0, 0, 0], ["Sb", "2e", 0.2109, 0.25, 0.2726]], "relaxed_in": "r²SCAN+rVV10", "starting_structure": "a calculated one from the Open Quantum Materials Database"}, "ground_state": {"method": "r²SCAN+rVV10", "program": "dft", "energy_above_hull_meV_per_atom": 0, "band_gap_eV": 1.16, "band_gap_with_spin_orbit_eV": 1.09, "magnetic_order": "none"}, "notes_on_the_results": {"notes": ["The conduction bands are as low at the zone-boundary point k = (0, 0, 0.5), to within 0.01 eV."]}, "run_times": {"this_property": ["HSE06 single point with band energies, 2 runs (8 atoms): 16 s (20 k-points, bands at 1 k-point) and 39 s (48 k-points, bands at 7 k-points) on 16 vCPUs (Intel Xeon).", "HSE06+SOC single point with band energies (8 atoms, 20 k-points, bands at 1 k-point): 1.9 min on 16 vCPUs (Intel Xeon).", "Together these used 45 vCPU-minutes."]}}